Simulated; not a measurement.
{"fragment": "SiI2", "formula": "SiI2", "face": "ScSi(010)", "about": "Part of a network of reactions for the thermal atomic layer deposition of ScSi on itself. The slab was cut from the crystal at rev-vdW-DF2's lattice (a = 3.975, b = 9.870, c = 3.658 Å), and is 7.6 Å thick, with its lowest 50% of atoms held and Sc and Si outermost. In rev-vdW-DF2 it had the lowest surface energy of 26 endings of 9 low-index faces that aren't polar, each in its smallest cell, at chemical potentials midway between those of the film's equilibria with its two neighbouring solids. In rev-vdW-DF2's tests of this slab with Cl, CO and an adatom, a finer k-mesh than the energies' moved an energy of adsorption by up to 0.01 eV (0.6%), a wider cell (where the site was the same) by 0.007 eV (0.3%), and more held layers by 0.02 eV (1.1%), where the percentages are of those energies' mean size. Its low work function can bring the program's warning of density in the vacuum, but 7.5 Å more vacuum moved the energies of HN(CH₃)₂, CH₃ and Br by at most 0.001 eV (0.1% of their binding).", "method": "Plane-wave PAW DFT. rev-vdW-DF2 made the structures and vibrations, from starts that learned potentials proposed, and r²SCAN+rVV10, optB88-vdW and RPBE are single points on those structures. optB88-vdW is close kin to rev-vdW-DF2, so their agreement shows little, and RPBE has no dispersion, so it binds large fragments too weakly. A star marks what is adsorbed. Each fragment is alone in its cell on a clean face, where a film that grows is crowded and rough. Energies are electronic, with no zero-point energy unless they say so. The slab is Sc32Si32, with its lowest 32 atoms held, in a cell of 1.16 nm² by 25 Å, with a dipole correction. Its k-mesh is 2×2 shifted for structures and 3×3 for energies, which are extrapolated from a Gaussian smearing of 0.2 eV. Each energy had a search for lower electronic states. rev-vdW-DF2's also tested for a magnet, and the other methods have spin only where it found one. Free molecules and solids were relaxed in rev-vdW-DF2 too, in cells and meshes of their own, and each method has one cutoff for them and the slab. Atoms count as bonded within 1.22 times the sum of their covalent radii plus 0.1 Å, and hollows of different stacking aren't told apart. Wavenumbers are with the slab held still, so by the reduced mass the stretch of a bond to one of its atoms is too low, by up to about half where that atom is much the lighter.", "search": "The learned potential PET-MAD relaxed 112 starts, which were made by docking it at random sites. Another learned potential relaxed 144 more starts. DFT relaxed 4 of the proposed structures.", "known_errors": ["Against 9 binding energies of H, O and small molecules on Ru, Rh and Ir, derived from measurements, the mean absolute error was 0.33 eV (29% of the mean size) in rev-vdW-DF2, 0.49 (43%) in r²SCAN+rVV10, 0.33 (29%) in optB88-vdW and 0.29 (25%) in RPBE. In rev-vdW-DF2, all of them were too strong. RPBE's error is mostly that of NH₃ and two alkanes, which it binds too weakly or not at all. In rev-vdW-DF2, 7 differences between them of over 0.2 eV (0.61 on average) were 25% off, and 100% had the right sign. So rev-vdW-DF2 missed our pass mark (0.2 eV and 25%, with differences under 50% off and 85% right in sign). Trends between faces are barely tested. No measured case had a halogen, a precursor or a large ligand, or was on Mo or a compound.", "A random 75 early fragments were searched again, about three times as hard and from another seed. In rev-vdW-DF2 that found a state over 0.1 eV lower (3% of a mean formation energy) in 6 of them, by at most 0.8 eV. The larger ones among them had had about 50 to 65 starts on PET-MAD, where later ones have 112."], "first_starts_that_became_something_else_on_PET-MAD": {"2 I* + Si*": 112}, "run_times": ["a search for a fragment's poses with the learned potential PET-MAD (67 atoms): 317 s on 16 vCPUs (AMD EPYC).", "relaxations with a learned potential, and not DFT (67 atoms): 29 s on one shared H100.", "rev-vdW-DF2 relaxation of a slab, 5 runs (64 to 67 atoms): 66 to 417 s each on 16 vCPUs (AMD EPYC, Intel Xeon).", "rev-vdW-DF2 single point on a slab, with a search for lower electronic states, 2 runs (64 atoms): 26 to 242 s each on 16 vCPUs (AMD EPYC, Intel Xeon).", "r²SCAN+rVV10 single point on a slab, with a search for lower electronic states (64 atoms): 99 s on 16 vCPUs (AMD EPYC).", "optB88-vdW single point on a slab, with a search for lower electronic states (64 atoms): 34 s on 16 vCPUs (AMD EPYC).", "RPBE single point on a slab, with a search for lower electronic states (64 atoms): 48 s on 16 vCPUs (Intel Xeon)."]}